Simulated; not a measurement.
{"formula": "Ca2MgIr4Ga3", "space_group": "P-4m2", "property": "relaxed structure and formation energy", "method": {"name": "r²SCAN", "program": "our DFT code", "known_error": "On alloys and other crystals with few anions or none in our tests, it missed measured formation enthalpies by 0.05 eV per atom and volumes by 1.5% on average. Its competing phases and elements may have used any of our builds. Put on one zero, their energies agreed within 0.13 meV per atom in nine of ten, but about one magnetic run in fifty ended in another state."}, "notes": ["A learned potential took the relaxation's first steps, and DFT finished it. No distortion of lower symmetry was looked for, except any that an order of spins or orbitals brings, so the crystal may be unstable against one.", "The values with spin–orbit coupling rest on a further run, with no atom moved. All the others leave it out. In our tests on six compounds, our DFT code and VASP differed by 0.01 eV per atom on average in the coupling's effect on the formation energy.", "The hull is built from a list of measured and predicted phases of these elements, in the same method. Most of those were relaxed by a learned potential and then loosely by DFT, which in a few left the potential's cell as it was.", "In our tests the cohesive energies of 22 transition metals missed by 0.4 eV per atom on average, and a compound carries its elements' errors in proportion.", "The states at the Fermi level are averaged over about 0.1 eV.", "A label such as Ir1 counts that element's sites, in the structure's order.", "The formation energy is relative to fcc Ca, hcp Mg, fcc Ir and α-Ga.", "Our list of phases has no other structure of this formula, so none was compared."], "structure": {"cell": {"a": 4.188, "c": 10.469}, "sites": [["Ca", "2g", 0, 0.5, 0.2608], ["Mg", "1a", 0, 0, 0], ["Ir", "1c", 0.5, 0.5, 0.5], ["Ir", "1d", 0, 0, 0.5], ["Ir", "2g", 0, 0.5, 0.861], ["Ga", "1b", 0.5, 0.5, 0], ["Ga", "2g", 0, 0.5, 0.6267]], "relaxed_in": "r²SCAN", "before_relaxation": {"source": "a calculated one from the Alexandria database", "space_group": "P-4m2", "cell": {"a": 4.223, "c": 10.588}, "sites": [["Ca", "2g", 0, 0.5, 0.261], ["Mg", "1a", 0, 0, 0], ["Ir", "1c", 0.5, 0.5, 0.5], ["Ir", "1d", 0, 0, 0.5], ["Ir", "2g", 0, 0.5, 0.8606], ["Ga", "1b", 0.5, 0.5, 0], ["Ga", "2g", 0, 0.5, 0.6271]]}}, "values": {"formation_energy_eV_per_atom": -0.587, "energy_above_hull_meV_per_atom": 30, "cohesive_energy_eV_per_atom": 4.88, "band_gap_eV": 0.0, "states_at_fermi_level_per_eV_per_atom": 0.31, "unenhanced_sommerfeld_coefficient_mJ_per_K2_per_mol_of_atoms": 0.73, "density_g_per_cm3": 9.79, "volume_Å3_per_atom": 18.36, "magnetic_order": "none", "formation_energy_with_spin_orbit_eV_per_atom": -0.563, "band_gap_with_spin_orbit_eV": 0.0, "states_at_fermi_level_with_spin_orbit_per_eV_per_atom": 0.33, "dimensions_of_bonding": 3, "is_polar": false, "nearest_neighbours_Å": {"Ir–Ga": 2.45, "Mg–Ir": 2.55, "Ca–Ga": 3.19}, "neighbours": {"Ca": "6 Ga (4 at 3.19 and 2 at 3.44 Å), 8 Ir (4 at 3.22 and 4 at 3.26 Å) and 2 Mg at 3.44 Å", "Mg": "4 Ir at 2.55 Å, 4 Ga at 2.96 Å and 4 Ca at 3.44 Å [distorted cuboctahedron]", "Ir1 and Ir2": "4 Ga at 2.48 Å, 4 Ir at 2.96 Å and 4 Ca at 3.26 Å [distorted cuboctahedron]", "Ir3": "3 Ga (1 at 2.45 and 2 at 2.55 Å), 2 Mg at 2.55 Å and 4 Ca at 3.22 Å", "Ga1": "4 Ir at 2.55 Å, 4 Mg at 2.96 Å and 4 Ca at 3.44 Å [distorted cuboctahedron]", "Ga2": "5 Ir (1 at 2.45 and 4 at 2.48 Å) and 4 Ca at 3.19 Å"}, "shortest_distances_of_other_pairs_Å": {"Ga–Ga": 3.98}, "lowest_mixture_of_other_formulas": [{"formula": "CaIr2Ga2", "space_group": "P4/nmm", "share_of_atoms": 0.5, "formation_energy_eV_per_atom": -0.661, "structure_is_from": "OQMD"}, {"formula": "CaIrGa", "space_group": "Pnma", "share_of_atoms": 0.2, "formation_energy_eV_per_atom": -0.673, "structure_is_from": "OQMD"}, {"formula": "Mg3Ir2Ga", "space_group": "Fd-3m", "share_of_atoms": 0.2, "formation_energy_eV_per_atom": -0.487, "structure_is_by_analogy": true}, {"formula": "CaIr2", "space_group": "P6_3/mmc", "share_of_atoms": 0.1, "formation_energy_eV_per_atom": -0.545, "structure_is_by_analogy": true}], "energy_above_that_mixture_meV_per_atom": 30}, "notes_on_the_results": {"notes": ["No lower state came from starting with parallel or opposed spins."]}, "run_times": {"relaxation_and_ground_state": ["The learned potential PET-MAD, first guess at the structure, which DFT may not use (10 atoms): 17 s on 4 vCPUs (AMD EPYC).", "Our DFT code, r²SCAN single point, 9 runs (10 atoms): from 23 s (196 k-points, light settings) to 52 s (196 k-points, spin-polarised, light settings) on 4 vCPUs (Intel Xeon), summing to 5.4 min.", "Our DFT code, r²SCAN single point, 3 runs (20 atoms, spin-polarised, light settings): from 30 s (98 k-points) to 84 s (128 k-points) on 16 vCPUs (Intel Xeon), summing to 3.1 min.", "Our DFT code, r²SCAN relaxation (10 atoms, 196 k-points, 5 steps): 34 s on 4 vCPUs (Intel Xeon).", "Our DFT code, r²SCAN single point with band energies (10 atoms, 256 k-points, bands at 126 k-points): 24 s on 16 vCPUs (Intel Xeon).", "Our DFT code, r²SCAN single point with density of states (10 atoms, 147 k-points, 1,176-point k-mesh for the density of states): 60 s on 4 vCPUs (Intel Xeon).", "Our DFT code, r²SCAN+SOC single point with density of states (10 atoms, 147 k-points, 1,176-point k-mesh for the density of states): 37 s on 16 vCPUs (Intel Xeon).", "Together these used 94 vCPU-minutes."]}}